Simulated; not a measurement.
{"formula": "Ni2Cu3", "space_group": "R-3m", "property": "plasma frequency and Fermi velocity", "method": {"name": "r²SCAN", "program": "The DFT code and BoltzTraP2 26.3.1", "known_error": "In our tests on 28 metals, its plasma frequencies missed the measured ones by 13% in the median and were mostly too high, most of all in the magnets Fe and FeSn, at 1.7 and 2.6 times the measured."}, "notes": ["BoltzTraP2 interpolated the bands from 1344 irreducible k-points. The sums over the Fermi surface are at 300 K, without spin–orbit coupling. The plasma frequency is Drude's, unscreened. All electrons are taken to have one mean free path λ, which isn't calculated. Correlations that make electrons heavier are left out.", "These are the figures of the magnetic order that is given, and can change much with that order.", "The remaining notes are on the crystal's structure and ground state.", "r²SCAN can give a metal moments that are too large, or that the real one lacks, and can choose the wrong order."], "caution": "The crystal's structure or ground state is in some doubt; see the notes after the results.", "structure": {"cell": {"a": 2.495, "c": 30.722}, "sites": [["Ni", "6c", 0, 0, 0.1986], ["Cu", "3a", 0, 0, 0], ["Cu", "6c", 0, 0, 0.4012]], "relaxed_in": "r²SCAN", "starting_structure": "a calculated one from the Alexandria database"}, "values": {"plasma_frequency_eV": 5.7, "rms_fermi_velocity_1e5_m_per_s": 3.93, "resistivity_times_mean_free_path_1e-16_ohm_m2": 7.56, "lowest_plasma_frequency_eV": 4.4, "highest_plasma_frequency_eV": 6.25, "resistivity_times_mean_free_path_along_best_axis_1e-16_ohm_m2": 6.16, "resistivity_times_mean_free_path_along_worst_axis_1e-16_ohm_m2": 13.9}, "ground_state": {"method": "r²SCAN", "program": "dft", "energy_above_hull_meV_per_atom": 25, "magnetic_order": "antiferromagnetic", "kind_of_order_is_decided_in_this_method": false}, "notes_on_the_results": {"notes": ["The plasma frequency is 6.25 eV in the ab plane and 4.40 along c, with a root mean square of 5.70. On their own k-mesh, these sums have 0.89 states per eV and atom at the Fermi level.", "The resistivity times λ is 6.16 × 10⁻¹⁶ Ω m² in the ab plane and 13.9 along c, with a harmonic mean of 7.56.", "The remaining notes are on the crystal's structure and ground state.", "The magnetic order is undecided, since the lowest states are too close to rank with confidence."]}, "run_times": {"this_property": ["r²SCAN single point with band energies, 11 runs (10 atoms, 800 k-points, spin-polarised): from 29 s (bands at 80 k-points) to 54 s (bands at 320 k-points) on 16 vCPUs (AMD EPYC), summing to 8.0 min.", "BoltzTraP2, band interpolation and Boltzmann transport, 4 runs (10 atoms, 26 bands): from 16 s (80 irreducible k-points) to 35 s (1,344 irreducible k-points) on 4 vCPUs (Intel Xeon), summing to 98 s.", "Together these used 2.2 vCPU-hours."]}}